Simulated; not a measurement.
{"formula": "Hf7Co2As2", "space_group": "Imm2", "property": "electric field gradients and quadrupole couplings", "method": {"name": "r²SCAN", "program": "dft", "known_error": "In our tests on 74 crystals, 83 quadrupole couplings of various elements lay typically 10% from the measured ones, and within 25% four times in five, though small ones can be far off."}, "notes": ["The gradients are for atoms at rest. Vzz is the tensor's principal value of largest size. A coupling is the size of eQVzz/h, for the isotope's tabulated quadrupole moment Q (Stone, IAEA, INDC(NDS)-0833, 2021). A site's number counts its element's sites in the structure's order.", "Spin–orbit coupling is left out, which can move the gradients at and beside Hf. In our tests it moved some heavy elements' by next to nothing, and Bi's in Bi₂Se₃ by over half.", "The remaining notes are on the crystal's structure and ground state.", "r²SCAN puts the magnetic metals Cr, Fe and Co too low in energy beside many of their compounds, so one that has been made can seem unstable, most of all where that element is among its competing phases."], "caution": "Some of these results are doubtful; see the notes after them.", "structure": {"cell": {"a": 3.508, "b": 13.734, "c": 8.587}, "sites": [["Hf", "2a", 0, 0, 0], ["Hf", "4d", 0, 0.1256, 0.4123], ["Hf", "4d", 0, 0.3168, 0.622], ["Hf", "4d", 0, 0.3588, 0.2613], ["Co", "4d", 0, 0.2384, 0.9298], ["As", "2a", 0, 0, 0.6621], ["As", "2b", 0, 0.5, 0.7556]], "relaxed_in": "r²SCAN", "starting_structure": "a calculated one from the Alexandria database"}, "values": {"sites": {"Hf1": {"Vzz_1e21_V_per_m2": 17.4, "asymmetry": 0.17, "isotope": "177Hf", "quadrupole_coupling_size_MHz": 1422, "highest_NQR_line_MHz": 304}, "Hf2": {"Vzz_1e21_V_per_m2": -12.3, "asymmetry": 0.5, "isotope": "177Hf", "quadrupole_coupling_size_MHz": 1004, "highest_NQR_line_MHz": 210}, "Hf3": {"Vzz_1e21_V_per_m2": 13.5, "asymmetry": 0.61, "isotope": "177Hf", "quadrupole_coupling_size_MHz": 1100, "highest_NQR_line_MHz": 227}, "Hf4": {"Vzz_1e21_V_per_m2": 4.82, "asymmetry": 0.21, "isotope": "177Hf", "quadrupole_coupling_size_MHz": 393, "highest_NQR_line_MHz": 83.9}, "Co": {"Vzz_1e21_V_per_m2": 5.05, "asymmetry": 0.33, "isotope": "59Co", "quadrupole_coupling_size_MHz": 51.3, "highest_NQR_line_MHz": 10.9}, "As1": {"Vzz_1e21_V_per_m2": -3.26, "asymmetry": 0.72, "Vzz_axis": "along a", "isotope": "75As", "quadrupole_coupling_size_MHz": 24.5, "highest_NQR_line_MHz": 13.3}, "As2": {"Vzz_1e21_V_per_m2": 2.42, "asymmetry": 0.07, "Vzz_axis": "along c", "isotope": "75As", "quadrupole_coupling_size_MHz": 18.2, "highest_NQR_line_MHz": 9.12}}}, "ground_state": {"method": "r²SCAN", "program": "dft", "energy_above_hull_meV_per_atom": 46, "magnetic_order": "none"}, "notes_on_the_results": {"notes": ["By Löwdin's projections, As1's p orbital along the axis of Vzz holds 1.32 electrons, and the two across it 1.30 each on average; As2's p orbital along the axis of Vzz holds 1.29 electrons, and the two across it 1.30 each on average. These counts move charge from anions to cations, so they compare only between sites with like neighbours, and to about 0.03 electron. In our tests an imbalance of under 0.2 electron followed the gradient poorly.", "At Hf1, Hf2, Hf3, Hf4 and Co, a coarser mesh of k-points may change the gradient by up to a quarter, or by 0.04 × 10²¹ V/m² where it is small."]}, "run_times": {"this_property": ["r²SCAN single point with electric field gradients (11 atoms, 864 k-points): 48 s on 16 vCPUs (AMD EPYC).", "r²SCAN single point with electric field gradients (11 atoms, 432 k-points): 2.4 min on 4 vCPUs (Intel Xeon).", "r²SCAN single point (11 atoms, 432 k-points): 3.8 min on 4 vCPUs (Intel Xeon).", "Together these used 38 vCPU-minutes."]}}